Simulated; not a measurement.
{"title": "Diffusion of Be through Ni₂Al₃, by Al vacancies", "series": ["Be in intermetallic compounds, on a host atom's site", "Guests in Ni₂Al₃, on the Al site"], "method": "Plane-wave PAW DFT in our DFT code, in a neutral periodic cell of the ideal crystal, of fixed size, at 0 K, with no zero-point energy or spin–orbit coupling. The learned potential PET-MAD-S 1.6 proposed starting structures, and gives none of the values. r²SCAN relaxed them with quicker settings: a 2×2×2 k-mesh, a smearing of 0.2 eV, coarser grids, larger cores for a host's late metals, and plane waves that fade out around 390 eV. r²SCAN's energies are single points at those structures, on a 6×6×6 mesh (interpolated from a coarser one) with that cutoff at 510 eV and a search for lower electronic and magnetic states, and are extrapolated from a smearing of 0.1 eV to none. PBEsol, RPBE and optB86b-vdW gave single points on the coarse mesh, with spin only where r²SCAN has moments and with those structures stretched to each one's own lattice, and take r²SCAN's correction for the mesh.", "search": "The potential found 24 forms and tried 82 paths between them. r²SCAN then made 18 relaxations, screened the saddles that could matter by single points, and made 7 climbing-image elastic bands, from bent starts. No saddle's vibrations were calculated. The search allows one vacancy, within 5.2 Å of the guest, and at most one host atom on a wrong site, so it leaves out clusters of vacancies. This is diffusion through the perfect lattice, while in a real film grain boundaries are often much faster.", "definitions": "The migration barrier is the highest saddle of the lowest path found on which the guest can travel without end, over the defect's lowest form. The pair has to travel as a whole, so the vacancy must also get round the guest, or leave it and come back. A binding energy is positive where the two attract. The activation energies are the highest saddle over the lone guest on its site, with and without the cost of making the vacancy, and hold at low temperature while few guests are paired. But where a vacancy costs less than the binding energy, most guests on these sites are paired in equilibrium, so the one with equilibrium vacancies counts from the pair, and equals the migration barrier. Clusters aren't allowed for. A guest that prefers another sort of site has to pay that difference too. A removed host atom goes to a reservoir at either of two limits. Each is where the host meets that pure element (face-centred cubic Ni; face-centred cubic Al) or, if that comes first, where the other element's vacancies cost nothing. Each method has its own limits, which are named as in r²SCAN. These are outer bounds, which ignore antisites, the host's other compounds and any that the guest would form. A relaxation volume is by how much the defect would swell the crystal at a fixed shape (which the bulk modulus also assumes), and directions are on the conventional cell's three axes.", "known_errors": "Against measurements, the main method's activation energies with equilibrium vacancies, taken at a pure element's chemical potential or midway between the two and not at these records' narrower limits, were 51% off on average (2.25 eV, and at worst 101% too high, for Mo in MoSi₂) for 10 cases in TiC, ZrC, NbC, NiAl, MoSi₂, TiSi₂, CoSi₂ and TiN, and 9 were too high. That misses our mark for the values. The other functionals erred alike. The cell's size and the search's limits explain a part. The rest, which wasn't tested, is probably that real samples are off stoichiometry, and diffuse by clusters of defects or along boundaries. So diffusion in a real film may be many decades faster. The barrier wasn't checked apart from the other terms. In tests, a final mesh 1.6 times as dense moved 9 barriers by 0.01 eV on average (0.4% of their size, and 0.03 eV at most), and 21 vacancies' formation energies by 0.03 eV on average (1.4% of their size, and 0.13 eV at most). Cells of twice the size moved 14 barriers by 0.09 eV on average (3.0% of their size, and 0.39 eV at most), and 12 vacancies' formation energies by 0.07 eV on average (2.3% of their size, and 0.29 eV at most). VASP in our DFT code's place moved 7 barriers by 0.01 eV on average (0.3% of their size, and 0.02 eV at most), and 4 vacancies' formation energies by 0.01 eV on average (0.3% of their size, and 0.02 eV at most). The search can miss a lower path or form. Of 53 routes that a test searched again, twice as hard and with other potentials, 4 ended with a saddle or a resting form over 0.1 eV lower, and 2 with one that much higher, by up to 23% of the barrier. Binding energies are less sure in proportion. The denser mesh moved 7 of them by 0.03 eV on average (9% of their size, and 0.06 eV at most), and the larger cells moved 10 by 0.04 eV (10%, and 0.14 eV at most).", "doubts": ["Some of these results are doubtful; see the notes after them."], "host": {"name": "Ni₂Al₃", "structure": "Ni₂Al₃ type", "space_group": "P-3m1 (164)", "r²SCAN lattice constants, Å": [4.005, 4.005, 4.869], "r²SCAN bulk modulus, GPa": 145, "supercell": "90 sites, at least 11.96 Å from their images", "formation energy, eV per atom": {"r²SCAN": -0.64, "PBEsol": -0.62, "RPBE": -0.6, "optB86b-vdW": -0.62}, "r²SCAN mean Bader charges, e": {"Ni": -2.75, "Al": 1.83}, "r²SCAN chemical potentials, in eV from the pure elements'": {"Ni-rich": {"Ni": 0.0, "Al": -1.06}, "Al-rich": {"Ni": -1.6, "Al": 0.0}}}, "values": {"migration barrier, eV": {"r²SCAN": 1.1, "PBEsol": 0.97, "RPBE": 1.01, "optB86b-vdW": 0.94}, "vacancy's formation energy, eV": {"against pure Al": {"r²SCAN": 3.22, "PBEsol": 3.15, "RPBE": 2.77, "optB86b-vdW": 2.96}, "Ni-rich": {"r²SCAN": 2.15, "PBEsol": 2.12, "RPBE": 1.78, "optB86b-vdW": 1.93}, "Al-rich": {"r²SCAN": 3.22, "PBEsol": 3.15, "RPBE": 2.77, "optB86b-vdW": 2.96}}, "activation energy with equilibrium vacancies, eV": {"Ni-rich": {"r²SCAN": 3.25, "PBEsol": 3.06, "RPBE": 2.77, "optB86b-vdW": 2.85}, "Al-rich": {"r²SCAN": 4.32, "PBEsol": 4.09, "RPBE": 3.76, "optB86b-vdW": 3.88}}, "binding energy of the lowest pair, eV": {"r²SCAN": 0.0, "PBEsol": 0.03, "RPBE": 0.02, "optB86b-vdW": 0.02}, "activation energy at a fixed concentration of vacancies, eV": {"r²SCAN": 1.1, "PBEsol": 0.94, "RPBE": 0.99, "optB86b-vdW": 0.92}, "the path's highest hop that moves the guest": {"in which": "the guest moves 3.04 Å", "its top over the lowest pair, eV": {"r²SCAN": 1.04, "PBEsol": 0.97, "RPBE": 1.01, "optB86b-vdW": 0.93}}, "directions": "That barrier is for travel within the (0 0 1) plane or any equivalent. A vacancy that goes further than 5.2 Å from the guest wasn't tried, and might open more directions at that barrier.", "migration barrier in all three dimensions (an upper bound), eV": {"r²SCAN": 1.24, "PBEsol": 1.12, "RPBE": 1.11, "optB86b-vdW": 1.1}, "agreement": "r²SCAN, PBEsol, RPBE and optB86b-vdW put the migration barrier from 0.94 to 1.10 eV, a spread of 15% of r²SCAN's value."}, "rates": {"about": "Each is log₁₀ of a rate in s⁻¹, as ν exp(−E/kT) with that functional's energy. ν is 4.8 THz, the frequency in a sine-shaped well of the limiting hop's r²SCAN height, length and mass. That leaves out the entropy and the number of equivalent hops, which can add two or more decades, and an error of 0.1 eV is 0.75 decades at 400 °C.", "one pair's passages over the highest saddle": {"100 °C": {"r²SCAN": -2.2, "PBEsol": -0.4, "RPBE": -1.0, "optB86b-vdW": 0.0}, "400 °C": {"r²SCAN": 4.5, "PBEsol": 5.4, "RPBE": 5.1, "optB86b-vdW": 5.7}, "800 °C": {"r²SCAN": 7.5, "PBEsol": 8.1, "RPBE": 7.9, "optB86b-vdW": 8.3}}}, "the lowest form, in r²SCAN": {"form": "The guest is on a site of Al, 0.02 Å from its centre. Empty site: Al (4.9 Å from the guest).", "guest's nearest atoms' distances, Å": {"Ni": [2.36, 2.36, 2.36, 2.36, 2.36, 2.36], "Al": [2.83, 2.83, 2.83, 2.85, 2.85, 2.85]}, "guest's Bader charge, e": 1.45, "guest's Bader volume, Å³": 3.2, "guest's moment, μB": 0.0, "relaxation volume, Å³": -10.3, "atoms around the guest (x y z from it, Å)": "Ni 0.00 -2.26 -0.68; Ni -1.95 1.13 -0.68; Ni 1.95 1.13 -0.68; Ni 0.00 2.25 0.72; Ni -1.95 -1.12 0.71; Ni 1.95 -1.13 0.71; Al -1.96 -1.13 -1.69; Al 1.96 -1.13 -1.69; Al 0.00 2.27 -1.69; Al 0.00 -2.26 1.72; Al 1.96 1.13 1.72; Al -1.96 1.13 1.73"}, "the highest saddle, in r²SCAN": {"on a hop in which": "an atom of Al moves 2.52 Å", "that atom's nearest atoms' distances, Å": {"Ni": [2.23, 2.24]}, "guest's nearest atoms' distances, Å": {"Ni": [2.31, 2.49, 2.49, 2.49, 2.51], "Al": [2.65, 2.66, 2.74, 2.79, 2.83]}, "guest's Bader charge, e": 1.37, "guest's Bader volume, Å³": 4.1, "guest's moment, μB": 0.0, "relaxation volume, Å³": -6.5, "atoms around the guest (x y z from it, Å)": "Ni 0.02 0.00 -2.31; Ni -1.91 1.19 -1.06; Ni 0.00 0.00 2.49; Ni 0.02 -2.31 -0.93; Ni 2.02 1.16 -0.93; Al 0.01 -2.21 1.47; Al 1.92 1.10 1.47; Al -1.97 -1.13 -1.53; Al 2.00 -1.14 -1.57; Al 0.05 2.32 -1.62; Al -2.98 0.46 0.76"}, "path": {"about": "Energies here are r²SCAN's with the quicker settings, over form A, which is the lowest with the final ones. These hops can be repeated without end, and each round advances the guest by 2.0 Å along [1 0 0] on average.", "forms": {"A": {"energy, eV": 0.0, "form": "The guest is on a site of Al, 0.02 Å from its centre. Empty site: Al (4.9 Å from the guest)."}, "B": {"energy, eV": 0.23, "form": "The guest is on a site of Al, 0.05 Å from its centre. Empty site: Al (4.9 Å from the guest)."}, "C": {"energy, eV": 0.23, "form": "The guest is on a site of Al, 0.05 Å from its centre. Empty site: Al (4.0 Å from the guest)."}, "D": {"energy, eV": 0.38, "form": "The guest is on a site of Al, 0.16 Å from its centre. Empty site: Al (2.9 Å from the guest)."}}, "hops": [{"from": "B", "to": "C", "in which": "an atom of Al moves 2.45 Å", "top, eV": 0.92}, {"from": "C", "to": "D", "in which": "an atom of Al moves 2.52 Å", "top, eV": 1.05}, {"from": "D", "to": "D", "in which": "the guest moves 3.04 Å", "top, eV": 0.98}, {"from": "D", "to": "C", "in which": "an atom of Al moves 2.52 Å", "top, eV": 1.05}, {"from": "C", "to": "B", "in which": "an atom of Al moves 2.45 Å", "top, eV": 0.92}]}, "notes_on_the_results": {"doubts": ["A host atom's hop limits the path, and atoms can take wrong sites well under its top. Cycles with two host atoms on wrong sites weren't tried, so the barrier is an upper bound."]}, "run_times": ["r²SCAN relaxation of the perfect supercell, in our DFT code (90 atoms): 26 s on 16 vCPUs (AMD EPYC).", "r²SCAN single points at the full cutoff, on the fine mesh with a search for lower electronic states, and on the coarse mesh, in our DFT code, 14 runs (89 to 90 atoms): 24 to 36 s each on one H100.", "single points in PBEsol, RPBE, optB86b-vdW, in our DFT code, 4 runs (89 to 90 atoms): 9 to 31 s each on one H100.", "relaxations of a reference crystal or molecule in each functional, in our DFT code, 8 runs (1 to 5 atoms): 6 to 34 s each on 8 vCPUs (AMD EPYC, Intel Xeon).", "a search for forms and paths with the learned potential PET-MAD-S 1.6, which only proposes structures (89 atoms): 797 s on 8 vCPUs (AMD EPYC).", "a stretch of the search for the lowest path, which is many r²SCAN relaxations and elastic bands, in our DFT code (89 atoms): 113 s on one H100.", "a search for single sites' forms with the learned potential PET-MAD-S 1.6, which only proposes structures, 2 runs (89 to 90 atoms): 84 to 449 s each on 4 vCPUs (AMD EPYC).", "r²SCAN relaxations of one site, in our DFT code, 2 runs (89 to 90 atoms): 69 to 208 s each on 8 vCPUs (AMD EPYC, AMD EPYC 9755)."]}